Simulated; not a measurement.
{"property": "XPS core-level shifts at a defect", "host": "β-Ga₂O₃", "formula": "Ga2O3", "space_group": "C2/m", "defect": "C on a site of O next to Si on a site of Ga", "symbol": "C_O–Si_Ga(-1)", "charge": -1, "series": ["Core-level shifts of C in β-Ga₂O₃", "Core-level shifts of Si in β-Ga₂O₃", "Core-level shifts of the host's atoms around a guest on a site of O next to Si on a site of Ga in β-Ga₂O₃"], "method": "Every value is calculated by DFT, and not measured, in the plane-wave PAW program VASP 6.6.1. The cell has 170 sites, on a lattice from r²SCAN in our DFT code, with one mean-value k-point, a cutoff of 410 eV, a finer grid for the density than usual and the PAW files C, Ga_d_GW, O and Si_GW. The start is the lowest state of this charge in an earlier search of many sites, shapes and spins, in r²SCAN and HSE06. Its relaxation is in the meta-GGA r²SCAN, as a closed shell. That state's bonds, charges and core levels are used to choose at most three atoms, within 5.5 Å of the defect. On that structure, r²SCAN, the screened hybrid HSE06 and the GGA PBEsol give each one's binding energy as the difference of two total energies (ΔSCF), without and with a whole core hole. Its electron leaves the cell, the valence electrons relax, and the atoms and the other core electrons are held. The hole has no spin, and there is no spin–orbit coupling. Such an energy holds a constant of the PAW file, so only its shift is given, from a reference in the same supercell. Our own code aligns each cell with the perfect one by its far atoms' core levels, and takes out the potential of a charged defect's images, as Kumagai and Oba's point charges (Phys. Rev. B 89, 195205) in the crystal's calculated static permittivity. Bader charges are from critic2, with the smooth valence density summed in the whole density's basins, so they can differ from all-electron ones. The warm-ups start from neutral atoms' density, which in a charged cell draws a harmless warning from VASP's mixer (BRMIX).", "definitions": "A positive shift is to a higher binding energy. It's that between two peaks of one sample, with one Fermi level, in the limit of few defects. A defect that moves the Fermi level also moves all the peaks together, which isn't counted. A charged defect's own potential is counted, with no screening by free carriers or by a nearby defect of the other sign. The initial-state part is from the Kohn–Sham core level in the ground state, and the screening part is the rest, which is negative where the electrons screen the hole better than at the reference. The final state is the one that an SCF with a closed shell reached, and there are no satellites, widths or intensities. Few atoms lie beside a dilute defect, so a shift doesn't show that its peak could be seen. A small v is a vacancy.", "lab_check": "This method missed its lab check, whose mark was a mean miss of 25%. On 36 shifts of a host's atom with one or two known bonds changed, r²SCAN's mean miss was 0.63 eV, or 56% of the measured shifts' mean size (59% in HSE06 and 52% in PBEsol). Of the 34 that were measured at 0.3 eV or more, it gave 33 the right sign and 1 almost no shift, but it gave the smaller shift of Si–H in silicon the wrong sign. All are lines of O, C, Si, Ge or As, so no metal's line was checked, and none was measured at a lone defect in a bulk crystal. They are of the same bond at a surface, at an interface or in a film, where its strain, screening and charge differ. Our shift was too large in 13 of the 14 where our defect was charged (mostly O–H), and too small in 15 of the 22 where it was neutral. On 6 shifts between two forms of a guest, mostly in heavily doped or implanted samples, r²SCAN's mean miss was 2.55 eV (89%), with every sign right. Most of that miss is from two shifts in SiO₂ between forms of opposite charge, which it made about 2.5 times too large.", "known_error": "In our tests in r²SCAN, a cell about twice as large moved 35 shifts at 16 charged defects by a mean 0.02 eV (1.5% of their mean size) and at most 0.08, and 12 shifts at 6 neutral ones by a mean 0.04 eV (6%) and at most 0.15, at a deep defect in silicon. A cutoff of 600 eV with harder PAW files for the light elements moved 20 shifts by a mean 0.01 eV (0.7%). Like atoms' core levels in the perfect cells differ by up to 0.04 eV, and mostly by under 0.01, so a shift of under 0.1 eV means little. Searching 61 defects again, with three times the random moves, found a lower state at 7 of their 183 stable charges (4%).", "notes": ["In our tests on a few gas molecules, the frozen core of this PAW file for Si made Si 2p shifts about 10% larger than all-electron ΔSCF's in PySCF with bonds to F or Cl, and about 20% with bonds to O."], "lines": [{"line": "C 1s", "atom": "C1", "which": "the defect's own C", "neighbours_in_r²SCAN": "1 Si at 1.76 Å and 3 Ga at 1.95 to 2.00 Å", "Bader_charge_in_r²SCAN_e": -1.99, "against": "the line of C_i(+4) in the same crystal", "note": "With the hole in the reference the lowest empty level lies only 0.03 eV in r²SCAN above the highest filled one, at this k-point, and the far atoms feel only part of the charge that they do of a hole in the perfect crystal (50% in r²SCAN). So some charge may have fallen towards that hole, or another final state may lie close by, and this shift is less sure.", "shift_eV": {"r²SCAN": -11.59, "HSE06": -12.09}, "no_value": {"PBEsol": "Its reference gave no value. With the core hole, the far atoms feel about half of the usual charge or less, by a rough test of ours. So unless a filled defect level is only polarised, the valence band may have given the defect much of an electron, leaving a hole spread over the cell, whose energy this cell can't give."}, "agreement_between_methods": "The two methods agree on the sign. They span 0.50 eV, or 4% of their mean size.", "parts_in_r²SCAN_eV": {"initial_state": -10.51, "screening": -1.08}, "alignment_and_images_included_in_r²SCAN_eV": -1.49, "reference_sites_in_r²SCAN": [{"neighbours": "3 O at 1.29 to 1.30 Å", "Bader_charge_e": 2.3}]}, {"line": "Si 2p", "atom": "Si2", "which": "the defect's own Si", "neighbours_in_r²SCAN": "3 O at 1.69 to 1.70 Å and 1 C at 1.76 Å", "Bader_charge_in_r²SCAN_e": 3.07, "against": "the line of Si_Ga(+1) in the same crystal", "shift_eV": {"r²SCAN": -1.86, "HSE06": -1.85, "PBEsol": -1.7}, "agreement_between_methods": "The three methods agree on the sign. They span 0.16 eV, or 9% of their mean size.", "parts_in_r²SCAN_eV": {"initial_state": -1.51, "screening": -0.35}, "alignment_and_images_included_in_r²SCAN_eV": -0.58, "reference_sites_in_r²SCAN": [{"neighbours": "4 O at 1.65 to 1.66 Å", "Bader_charge_e": 3.2}]}, {"line": "Ga 2p", "atom": "Ga6", "which": "the Ga whose bonds the defect changes most, or one of several such, which is on or near a site of its own, 2.0 Å from the nearest part of the defect", "neighbours_in_r²SCAN": "1 C at 1.95 Å and 5 O at 1.97 to 2.24 Å", "Bader_charge_in_r²SCAN_e": 1.8, "against": "the line of Ga on the same kind of site in the perfect crystal", "shift_eV": {"r²SCAN": -1.17, "HSE06": -1.22, "PBEsol": -1.1}, "shift_from_the_mean_line_of_all_its_sites_eV": {"r²SCAN": -1.22, "HSE06": -1.27, "PBEsol": -1.17}, "agreement_between_methods": "The three methods agree on the sign. They span 0.12 eV, or 10% of their mean size.", "parts_in_r²SCAN_eV": {"initial_state": -0.9, "screening": -0.27}, "alignment_and_images_included_in_r²SCAN_eV": -0.27, "reference_sites_in_r²SCAN": [{"share": 0.5, "neighbours": "4 O at 1.84 to 1.87 Å", "Bader_charge_e": 1.91, "shift_from_the_mean_eV": 0.04}, {"is_this_atom's": true, "share": 0.5, "neighbours": "6 O at 1.94 to 2.08 Å", "Bader_charge_e": 2.0, "shift_from_the_mean_eV": -0.04}]}], "structure_in_r²SCAN": {"shape": "One C lies on a 4-fold site of O, with 1 Si at 1.76 Å and 3 Ga at 1.95 to 2.00 Å. One Si lies on a 4-fold site of Ga, with 3 O at 1.69 to 1.70 Å and 1 C at 1.76 Å. Those two atoms are 1.76 Å apart. The site of O that holds C is of kind 1 of 3, which has 4 Ga at 1.87 to 2.07 Å in the perfect crystal. The site of Ga that holds Si is of kind 1 of 2, which has 4 O at 1.84 to 1.87 Å in the perfect crystal.", "largest_force_eV_per_Å": 0.02, "triplet_above_the_closed_shell_at_this_structure_and_k_point_eV": 2.4, "nearest_and_most_shifted_atoms": {"columns": "atom, x, y and z (Å from the defect's middle), Bader charge (e), and initial-state shift (eV; C 1s, Ga 2p, O 1s and Si 2p) from its own site in the perfect crystal, or for one of the defect's own atoms from its reference", "rows": ["C1 -0.641 -0.003 0.603 -1.99 -10.51", "Si2 0.641 0.003 -0.603 +3.07 -1.51", "O3 0.282 0.005 -2.253 -1.49 -0.02", "O4 1.611 1.381 -0.426 -1.47 +0.13", "O5 1.611 -1.378 -0.428 -1.47 +0.13", "Ga6 -2.460 -0.002 -0.100 +1.80 -0.90", "Ga7 -0.840 1.434 1.979 +1.83 -0.96", "Ga8 -0.842 -1.439 1.982 +1.83 -0.97", "O9 -1.292 -0.001 3.293 -1.31 -0.84", "O10 -2.805 -1.641 1.384 -1.31 -0.95", "O11 -2.807 1.636 1.380 -1.31 -0.95", "O12 -2.305 -1.599 -1.240 -1.31 -0.66", "O13 -2.301 1.596 -1.241 -1.31 -0.65", "O14 1.098 -1.545 2.454 -1.30 -0.60", "O15 1.103 1.544 2.456 -1.30 -0.60", "Ga16 0.630 -2.983 -0.621 +1.91 -0.07"]}, "references": {"C_i(+4)": "One C lies between the sites, with 3 O at 1.29 to 1.30 Å. Of the host's other atoms, these have drawn apart: Ga–O from 1.94 to 2.81 Å and Ga–O from 1.94 to 2.80 Å.", "Si_Ga(+1)": "One Si lies on a 4-fold site of Ga, with 4 O at 1.65 to 1.66 Å. The site of Ga that holds Si is of kind 1 of 2, which has 4 O at 1.84 to 1.87 Å in the perfect crystal."}, "primitive_cell_Å": ["0.0000 3.0398 0.0000", "-1.3888 0.0000 5.6410", "6.1283 -1.5199 0.0022"], "supercell_matrix": [[-2, -2, -1], [-4, 1, 0], [1, -1, -2]], "nearest_image_Å": 12.6}, "run_times": ["r²SCAN relaxation in VASP, with core levels and a triplet's single point, 3 runs (170 to 171 atoms): 1,796 to 2,735 s each on 16 vCPUs (AMD EPYC).", "r²SCAN relaxation of the perfect cell in VASP, with core levels (170 atoms): 1,010 s on 16 vCPUs (AMD EPYC).", "r²SCAN single point in VASP, and its Bader charges in critic2, 4 runs (170 to 171 atoms): 614 to 847 s each on 16 vCPUs (AMD EPYC, Intel Xeon).", "r²SCAN single points without a core hole and with each, in VASP, from a semilocal warm-up, 5 runs (170 to 171 atoms): 930 to 2,211 s each on 16 vCPUs (AMD EPYC).", "HSE06 single point without a core hole, in VASP, from a semilocal warm-up, 4 runs (170 to 171 atoms): 1,818 to 3,422 s each on 16 vCPUs (AMD EPYC, Intel Xeon).", "HSE06 single point with a core hole, in VASP, from a semilocal warm-up, 10 runs (170 to 171 atoms): 2,048 to 4,410 s each on 16 vCPUs (AMD EPYC, Intel Xeon).", "PBEsol single points without a core hole and with each, in VASP, from a semilocal warm-up, 5 runs (170 to 171 atoms): 570 to 772 s each on 16 vCPUs (AMD EPYC, Intel Xeon).", "PBEsol single point without a core hole, in VASP, from a semilocal warm-up (170 atoms): 371 s on 16 vCPUs (AMD EPYC)."]}